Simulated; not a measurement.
{"title": "On LaCl₃(10-10), one La atom takes 2 C₂H₅ in exchange for the surface's halide", "sort": "ligand exchange", "process": "A model of a step in thermal atomic layer etching. Materials and reagents are varied systematically, so this pair needn't be a known or workable etch.", "surface": "LaCl₃(10-10). The reacting atom is one of the top La atoms, chosen for its low coordination. It starts with 8 Cl as neighbours, of which no Cl is terminal.", "notation": "Each energy is that of its equation's right side less the left, so it's negative where energy is released. What isn't in square brackets is a gas.", "series": [{"series": "On chlorides, heavier halides and chlorinated surfaces, a metal atom takes 2 C₂H₅ in exchange for the surface's halide", "what_changes": "the surface", "here": "LaCl₃(10-10)"}, {"series": "On LaCl₃(10-10), one La atom takes 2 of an anionic ligand in exchange for the surface's halide", "what_changes": "the ligand", "here": "C₂H₅"}, {"series": "On LaCl₃(10-10), one La atom takes one C₂H₅ after another", "what_changes": "their number", "here": 2}], "method": {"slab": "The slab was cut from the crystal, at r²SCAN+rVV10's lattice, as a stoichiometric and nonpolar one whose ending the learned potential PET-MAD chose. Both its sides were relaxed in r²SCAN+rVV10 before its lowest atoms were held. For this record DFT relaxed all but the 24 held atoms of the slab's 96 (La₂₄Cl₇₂), in a periodic cell of 14.92 by 15.09 Å at 60° (1.96 nm²) that is 32.5 Å high.", "dft": "Plane-wave PAW DFT in our DFT code, with a cutoff of 570 eV (around which the plane waves fade out), the Γ point alone, Gaussian smearing of 0.02 eV and a dipole correction. Each gas is one molecule in a box, at the same cutoff. Structures were converged on r²SCAN+rVV10's own forces, to 0.03 eV/Å unless a doubt says otherwise, by our optimiser, in which a learned potential only chooses the next point. Each energy is then a single point with a search for lower electronic states, magnetic ones included. The values in HSE06-D3(BJ), rev-vdW-DF2, RPBE and ωB97M-V are such single points on r²SCAN+rVV10's structures, and not those methods' own minima or saddles. RPBE has no dispersion term, so can put a state that dispersion binds, as it does a large adsorbed molecule, far too high.", "search": "Each changed surface was searched with the potential PET-MAD-S 1.6, learned from r²SCAN without spin, with D3(BJ) added, in 144 to 480 relaxations from random starts, short hot dynamics, ligands placed anew and hops of anions. Only forms in which every ligand is whole and bonded to the reacting atom, and no other metal atom has moved by over 1.6 Å, were counted. Those counts include a deeper search, from new starts and with more moves of anions, for the surface with 2 C₂H₅ on its La atom and 2 Cl fewer and the surface without its La atom and 3 Cl. The vacancy was also searched without the limit on moves, which gained 0.1 eV at most. Molecules' shapes and spins were searched with the learned potential OrbMol-v2. DFT relaxed the lowest one or few of each, and its own lowest is given. A lower form may exist.", "crystal": "The bulk crystal is LaCl₃ in the space group P6_3/m, relaxed in r²SCAN+rVV10, with a 4×4×5 mesh of k-points."}, "known_errors": ["This sort missed our check against the temperatures at which chlorosilanes and TiCl₄ begin to etch fluoride powders, which tests only an order. Over 17 cases, the energy of an atom's whole removal from one flat face in r²SCAN+rVV10 put 28 of 38 like pairs (74%) in the measured order, where the mark was 75% and chance gives 50%. Those cases rest on seven slabs, and no other ligand or sort of surface was tested.", "A search with twice the effort and another seed led DFT to a form of one of the changed surfaces over 0.1 eV lower in 11 of 46 repeated cases (by up to 1.33 eV). Those repeats were made without any deeper search. On halides, slabs with 1.5 to 2.1 times the atoms changed 12 cases' energies by 0.076 eV on average (2.1% of their mean size), and by at most 0.22. VASP, on the same structures and where it found the same total moments, changed 26 cases' energies by 0.035 eV on average (1.3% of their mean size), and by at most 0.18. A finer k-mesh changed 24 cases' energies by 0.007 eV on average (0.2% of their mean size), and by at most 0.08.", "With two or more ligands on the atom, one search alone can miss a far lower form. ", "Molecules and crystals passed our check of the changes between like cases, against measured or tabulated enthalpies, which include the vibrations that these energies lack. r²SCAN+rVV10's mean errors, with their shares of the enthalpies' mean size, were 0.17 eV (5%) for 19 sublimations of halides, 0.10 eV (9%) for 13 gaseous dimers and adducts, 0.31 eV (33%) for 9 gas reactions that each exchange two to four F for Cl (half of it from InF₃ alone) and 0.33 eV (35%) for 4 reactions that form gaseous acetylacetonates. In the first two groups its values mostly lie above the enthalpies. On r²SCAN+rVV10's structures the four shares were 4, 8, 50 and 52% in HSE06-D3(BJ); 11, 10, 39 and 46% in rev-vdW-DF2; 43, 42, 41 and 53% in RPBE; 4, 5, 35 and 24% in ωB97M-V.", "Energies are electronic ones, extrapolated to no smearing, with no zero-point, thermal or entropy terms and no spin–orbit coupling. They hold for this slab and coverage, and the slab's size wasn't varied for this case.", "These are differences between minima. No barrier was calculated, nor any decomposition of the ligands, and each gas is the one written molecule, though some would condense or form larger ones."], "values": [{"quantity": "energy to take up the last ligand from its acid", "definition": "[the surface with 1 C₂H₅ on its La atom and 1 Cl fewer] + C₂H₆ → [the surface with 2 C₂H₅ on its La atom and 2 Cl fewer] + HCl", "eV": {"r²SCAN+rVV10": 2.96, "HSE06-D3(BJ)": 2.95, "rev-vdW-DF2": 2.85, "RPBE": 3.04, "ωB97M-V": 2.96}, "agreement": "The 4 methods with dispersion agree on the sign, and span 0.11 eV, or 4% of r²SCAN+rVV10's value. RPBE, without dispersion, has the same sign as r²SCAN+rVV10."}, {"quantity": "energy for the atom to leave with its ligands", "definition": "[the surface with 2 C₂H₅ on its La atom and 2 Cl fewer] → [the surface without its La atom and 3 Cl] + LaCl(C₂H₅)₂", "eV": {"r²SCAN+rVV10": 4.47, "HSE06-D3(BJ)": 4.56, "rev-vdW-DF2": 4.07, "RPBE": 1.48, "ωB97M-V": 4.98}, "agreement": "The 4 methods with dispersion agree on the sign, and span 0.91 eV, or 20% of r²SCAN+rVV10's value. RPBE, without dispersion, has the same sign as r²SCAN+rVV10."}, {"quantity": "energy for the atom to leave as its plain halide", "definition": "[the starting surface] → [the surface without its La atom and 3 Cl] + LaCl₃", "eV": {"r²SCAN+rVV10": 4.93, "HSE06-D3(BJ)": 5.1, "rev-vdW-DF2": 4.51, "RPBE": 2.21, "ωB97M-V": 5.44}, "agreement": "The 4 methods with dispersion agree on the sign, and span 0.93 eV, or 19% of r²SCAN+rVV10's value. RPBE, without dispersion, has the same sign as r²SCAN+rVV10."}, {"quantity": "energy of the whole removal from this site", "definition": "[the starting surface] + 2 C₂H₆ → [the surface without its La atom and 3 Cl] + LaCl(C₂H₅)₂ + 2 HCl", "eV": {"r²SCAN+rVV10": 10.28, "HSE06-D3(BJ)": 10.37, "rev-vdW-DF2": 9.68, "RPBE": 7.51, "ωB97M-V": 10.79}, "agreement": "The 4 methods with dispersion agree on the sign, and span 1.11 eV, or 11% of r²SCAN+rVV10's value. RPBE, without dispersion, has the same sign as r²SCAN+rVV10."}, {"quantity": "energy of the whole removal from the bulk crystal", "definition": "[one La atom's share of the bulk crystal] + 2 C₂H₆ → LaCl(C₂H₅)₂ + 2 HCl", "eV": {"r²SCAN+rVV10": 8.84, "HSE06-D3(BJ)": 8.92, "rev-vdW-DF2": 8.35, "RPBE": 6.8, "ωB97M-V": 9.15}, "agreement": "The 4 methods with dispersion agree on the sign, and span 0.80 eV, or 9% of r²SCAN+rVV10's value. RPBE, without dispersion, has the same sign as r²SCAN+rVV10."}], "notes": ["In the search for the surface with 2 C₂H₅ on its La atom and 2 Cl fewer, the learned potential met a form 2.05 eV below its own lowest, in which a ligand broke up or bonded to another atom than a metal's, and which DFT didn't calculate. That potential is unreliable where electrons pass to such a metal: it put a hydride on ZrF₄ 2.2 eV lower with its H moved to an F, which in r²SCAN+rVV10 is 2.7 eV higher.", "With 2 C₂H₅, a form with a ligand on a neighbouring atom may lie lower."], "states": {"about": "All of these are r²SCAN+rVV10's, unless a key names another method. An atom's number is its place in the cell, and a bonded neighbour is any atom within about 1.3 times the sum of the covalent radii. A slab's gap and edges are those of the whole thin slab at its k-points, surface states and underside included, so they aren't the material's own. Where a molecule has no bound empty level, its LUMO is a state of its box. The dipole is the whole cell's, and is positive where its positive end is on top. Numbers differ from state to state. Positions are those of the reacting atom, its ligands and their bonded neighbours, or of the atoms around a vacancy, with the vacuum along +z.", "each": [{"state": "the starting surface", "formula": "La₂₄Cl₇₂", "bonded_neighbours_Å": {"La22": "8 Cl at 2.87 to 3.00"}, "bonds_that_tie_it_to_the_surface_Å": {"La22": [2.87, 2.87, 2.89, 2.93, 2.95, 2.95, 3.0, 3.0]}, "bader_charges_e": {"La22": 2.14}, "gap_eV": {"r²SCAN+rVV10": 4.34, "HSE06-D3(BJ)": 5.71}, "band_edges_from_the_vacuum_eV": {"r²SCAN+rVV10": {"highest_filled": -8.01, "lowest_empty": -3.68}, "HSE06-D3(BJ)": {"highest_filled": -8.57, "lowest_empty": -2.87}}, "dipole_e_Å": -0.01, "positions_Å": "La22 11.19 1.09 16.20; Cl56 10.42 -1.09 14.37; Cl57 13.23 -1.09 16.48; Cl65 12.98 1.09 13.88; Cl75 10.42 3.28 14.37; Cl76 13.23 3.28 16.48; Cl77 8.31 1.09 15.90; Cl85 10.32 -1.09 17.85; Cl89 10.31 3.28 17.85"}, {"state": "the surface with 1 C₂H₅ on its La atom and 1 Cl fewer", "formula": "La₂₄C₂H₅Cl₇₁", "other_starts_relaxed_by_dft_lie_higher_by_eV": [0.0, 0.03, 0.03], "bonded_neighbours_Å": {"La22": "H98 2.47, C96 2.69, Cl77 2.90, Cl56 2.90, Cl88 2.92, Cl65 2.93, Cl57 2.97, Cl75 3.00, Cl76 3.06"}, "bonds_that_tie_it_to_the_surface_Å": {"La22": [2.9, 2.9, 2.92, 2.93, 2.97, 3.0, 3.06]}, "ligands'_bonds_to_metal_atoms_Å": ["C₂H₅: C96–La14 2.81, C96–La22 2.69, C97–La14 2.81, H98–La22 2.47"], "rise_from_its_starting_place_Å": -0.05, "bader_charges_e": {"La22": 2.1, "C96": -0.42, "sum over the ligands": -0.54}, "gap_eV": {"r²SCAN+rVV10": 3.01, "HSE06-D3(BJ)": 4.3}, "dipole_e_Å": 0.34}, {"state": "the surface with 2 C₂H₅ on its La atom and 2 Cl fewer", "formula": "La₂₄C₄H₁₀Cl₇₀", "other_starts_relaxed_by_dft_lie_higher_by_eV": [0.04, 0.28, 0.28], "bonded_neighbours_Å": {"La22": "H97 2.49, H104 2.63, C95 2.72, C102 3.00, Cl77 2.90, Cl65 2.90, Cl56 2.91, Cl75 2.94, Cl76 2.97, Cl57 2.99"}, "bonds_that_tie_it_to_the_surface_Å": {"La22": [2.9, 2.9, 2.91, 2.94, 2.97, 2.99]}, "ligands'_bonds_to_metal_atoms_Å": ["C₂H₅: C95–La14 2.82, C95–La22 2.72, C96–La14 2.82, H97–La22 2.49", "C₂H₅: C102–La20 2.61, C102–La22 3.00, C103–La20 2.98, H106–La20 2.50"], "rise_from_its_starting_place_Å": -0.11, "bader_charges_e": {"La22": 2.08, "C95": -0.41, "C102": -0.43, "sum over the ligands": -1.12}, "gap_eV": {"r²SCAN+rVV10": 2.85, "HSE06-D3(BJ)": 4.17}, "band_edges_from_the_vacuum_eV": {"r²SCAN+rVV10": {"highest_filled": -5.97, "lowest_empty": -3.12}, "HSE06-D3(BJ)": {"highest_filled": -6.47, "lowest_empty": -2.3}}, "dipole_e_Å": 0.59, "positions_Å": "La14 11.19 -3.12 16.22; La20 11.17 5.29 16.24; La22 11.20 1.07 16.09; Cl56 10.42 -1.08 14.29; Cl57 13.28 -1.06 16.49; Cl65 13.02 1.07 13.83; Cl75 10.41 3.25 14.30; Cl76 13.25 3.18 16.48; Cl77 8.31 1.12 15.92; C95 10.49 -0.91 17.83; C96 10.63 -2.09 18.78; H97 11.12 -0.11 18.28; H98 9.45 -0.55 17.86; H99 11.64 -2.54 18.77; H100 10.47 -1.84 19.84; H101 9.90 -2.88 18.58; C102 10.38 3.37 17.82; C103 11.23 4.00 18.92; H104 10.16 2.34 18.14; H105 9.37 3.81 17.82; H106 11.73 4.96 18.65; H107 12.06 3.36 19.21; H108 10.67 4.27 19.82"}, {"state": "C₂H₆", "formula": "C₂H₆", "bonded_neighbours_Å": {"H1": "C2 1.09"}, "bader_charges_e": {"H1": -0.02, "C2": 0.06}}, {"state": "HCl", "formula": "HCl", "bonded_neighbours_Å": {"H1": "Cl2 1.28"}, "bader_charges_e": {"H1": 0.29, "Cl2": -0.29}}, {"state": "the surface without its La atom and 3 Cl", "formula": "La₂₃Cl₆₉", "other_starts_relaxed_by_dft_lie_higher_by_eV": [0.01, 0.19, 0.56], "bonded_neighbours_Å": {"Cl55": "La13 2.77, La14 2.88", "Cl73": "La21 2.77, La20 2.88", "Cl63": "La17 2.80, La16 2.80", "Cl85": "La20 2.76, La16 2.98", "Cl81": "La14 2.76, La17 2.98", "La14": "Cl81 2.76, Cl54 2.85, Cl55 2.88, Cl59 2.89, Cl82 2.90, Cl56 2.90, Cl76 2.94", "La20": "Cl85 2.76, Cl61 2.85, Cl73 2.88, Cl84 2.89, Cl68 2.89, Cl70 2.90, Cl69 2.93", "La16": "9 Cl at 2.80 to 3.09"}, "gap_eV": {"r²SCAN+rVV10": 4.16, "HSE06-D3(BJ)": 5.48}, "dipole_e_Å": 0.16, "positions_Å": "La14 18.58 9.74 15.98; La16 22.20 16.32 14.21; La20 18.58 18.67 15.98; Cl55 17.50 12.23 15.02; Cl63 20.38 14.20 14.05; Cl73 17.50 16.18 15.02; Cl81 20.50 11.62 16.61; Cl85 20.50 16.79 16.61"}, {"state": "LaCl(C₂H₅)₂", "formula": "LaC₄H₁₀Cl", "other_starts_relaxed_by_dft_lie_higher_by_eV": [0.06], "bonded_neighbours_Å": {"La1": "C10 2.44, C3 2.44, C11 2.89, C4 2.89, H9 2.46, H15 2.47, Cl2 2.64"}, "bader_charges_e": {"La1": 1.86, "Cl2": -0.75, "C3": -0.38, "C10": -0.38}, "homo_lumo_gap_eV": {"r²SCAN+rVV10": 3.37, "HSE06-D3(BJ)": 3.92}, "positions_Å": "La1 9.73 9.06 8.50; Cl2 11.10 11.16 7.66; C3 7.99 8.14 7.05; C4 6.93 8.54 8.04; H5 8.08 7.06 6.94; H6 7.84 8.59 6.07; H7 6.23 7.75 8.33; H8 6.34 9.40 7.71; H9 7.34 8.87 9.05; C10 10.92 7.25 9.63; C11 10.19 7.55 10.92; H12 12.00 7.32 9.73; H13 10.66 6.27 9.22; H14 9.71 6.70 11.39; H15 9.31 8.27 10.79; H16 10.82 8.04 11.66"}, {"state": "LaCl₃", "formula": "LaCl₃", "bonded_neighbours_Å": {"La1": "Cl3 2.58, Cl4 2.58, Cl2 2.58"}, "bader_charges_e": {"La1": 2.07, "Cl4": -0.69}}]}, "run_times": ["r²SCAN+rVV10 relaxation in our DFT code, with the learned potential PET-MAD choosing the steps, 17 runs (92 to 108 atoms): 38 to 788 s each on 16 vCPUs (AMD EPYC, Intel Xeon).", "r²SCAN+rVV10 single point in our DFT code, with a search for lower electronic states, 17 runs (92 to 108 atoms): 76 to 588 s each on 16 vCPUs (AMD EPYC, Intel Xeon).", "search for low forms with the learned potential PET-MAD and D3(BJ), 7 runs (92 to 108 atoms): 737 to 2,561 s each on 16 vCPUs (AMD EPYC, Intel Xeon).", "search for low forms with the learned potential PET-MAD and D3(BJ) (96 atoms): 1,406 s on 32 vCPUs (AMD EPYC).", "rev-vdW-DF2 single point in our DFT code, with a search for lower electronic states, 5 runs (92 to 108 atoms): 58 to 247 s each on 16 vCPUs (AMD EPYC, Intel Xeon).", "RPBE single point in our DFT code, with a search for lower electronic states, 5 runs (92 to 108 atoms): 40 to 153 s each on 16 vCPUs (AMD EPYC, Intel Xeon).", "HSE06-D3(BJ) single point in our DFT code, with a search for lower electronic states, 3 runs (92 to 96 atoms): 18 to 22 s each on one H200.", "ωB97M-V single point in our DFT code, with a search for lower electronic states, 3 runs (96 to 108 atoms): 46 to 65 s each on one H100.", "HSE06-D3(BJ) single point in our DFT code, with a search for lower electronic states, 2 runs (102 to 108 atoms): 20 to 26 s each on one H100.", "search for a molecule's low forms with the learned potential OrbMol-v2, 4 runs (2 to 16 atoms): 9 to 80 s each on 8 vCPUs (AMD EPYC, Intel Xeon).", "r²SCAN+rVV10 relaxation of a molecule in our DFT code, with the learned potential OrbMol-v2 choosing the steps, 5 runs (2 to 16 atoms): 13 to 98 s each on 16 vCPUs (AMD EPYC, Intel Xeon).", "r²SCAN+rVV10 single point of a molecule in our DFT code, with a search for lower electronic states, 5 runs (2 to 16 atoms): 37 to 144 s each on 8 vCPUs (AMD EPYC, Intel Xeon).", "rev-vdW-DF2 single point of a molecule in our DFT code, with a search for lower electronic states, 4 runs (2 to 16 atoms): 21 to 84 s each on 8 vCPUs (AMD EPYC, Intel Xeon).", "RPBE single point of a molecule in our DFT code, with a search for lower electronic states, 4 runs (2 to 16 atoms): 9 to 47 s each on 8 vCPUs (AMD EPYC, Intel Xeon).", "HSE06-D3(BJ) single point of a molecule in our DFT code, with a search for lower electronic states, 3 runs (2 to 8 atoms): 17 to 31 s each on 8 vCPUs (AMD EPYC).", "ωB97M-V single point of a molecule in our DFT code, with a search for lower electronic states, 3 runs (2 to 8 atoms): 60 to 78 s each on 8 vCPUs (AMD EPYC).", "ωB97M-V single point in our DFT code, with a search for lower electronic states, 2 runs (92 atoms): 45 to 48 s each on one H200.", "HSE06-D3(BJ) single point of a molecule in our DFT code, with a search for lower electronic states (16 atoms): 58 s on 16 vCPUs (AMD EPYC).", "ωB97M-V single point of a molecule in our DFT code, with a search for lower electronic states (16 atoms): 293 s on 16 vCPUs (Intel Xeon).", "r²SCAN+rVV10 single point of the bulk crystal in our DFT code, with a search for lower electronic states (8 atoms): 7 s on 16 vCPUs (AMD EPYC).", "rev-vdW-DF2 single point of the bulk crystal in our DFT code, with a search for lower electronic states (8 atoms): 5 s on 16 vCPUs (AMD EPYC).", "RPBE single point of the bulk crystal in our DFT code, with a search for lower electronic states (8 atoms): 5 s on 16 vCPUs (AMD EPYC).", "HSE06-D3(BJ) single point of the bulk crystal in our DFT code, with a search for lower electronic states (8 atoms): 97 s on 16 vCPUs (AMD EPYC).", "ωB97M-V single point of the bulk crystal in our DFT code, with a search for lower electronic states (8 atoms): 18 s on one H200."]}